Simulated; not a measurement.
{"formula": "BaGd2CuO5", "space_group": "Pnma", "property": "relaxed structure and ground state", "method": {"name": "PBE", "program": "dft", "in_general": "The crystal is relaxed with density functional theory in a plane-wave PAW code, using PBE, a GGA functional, with spin. DFT starts from a learned potential's guess (PET-MAD or PET-OMat) where that lies near the starting structure, and from the starting structure too where the guess goes far. A few collinear magnetic orders are tried wherever a moment survives, and the relaxation keeps the starting symmetry unless such an order lowers it. All this is at 0 K, for perfectly ordered crystals, without zero-point energy, spin–orbit coupling, a Hubbard U or long-range dispersion forces."}, "structure": {"cell": {"a": 12.356, "b": 5.757, "c": 7.325}, "sites": [["Ba", "4c", 0.0942, 0.25, 0.0678], ["Gd", "4c", 0.2132, 0.25, 0.6114], ["Gd", "4c", 0.4263, 0.25, 0.8948], ["Cu", "4c", 0.3388, 0.25, 0.2798], ["O", "4c", 0.4024, 0.25, 0.5803], ["O", "8d", 0.068, 0.5086, 0.6641], ["O", "8d", 0.2279, 0.0063, 0.3508]], "relaxed_in": "PBE", "starting_structure": "a calculated one from the Materials Project", "before_relaxation": {"space_group": "Pnma", "cell": {"a": 12.377, "b": 5.767, "c": 7.337}, "sites": [["Ba", "4c", 0.0938, 0.25, 0.0722], ["Gd", "4c", 0.2124, 0.25, 0.6149], ["Gd", "4c", 0.4259, 0.25, 0.8962], ["Cu", "4c", 0.339, 0.25, 0.2835], ["O", "4c", 0.4001, 0.25, 0.5825], ["O", "8d", 0.0673, 0.5079, 0.6662], ["O", "8d", 0.2276, 0.0059, 0.3545]]}}, "values": {"volume_Å3_per_atom": 14.47, "density_g_per_cm3": 7.59, "formation_energy_eV_per_atom": -2.63, "band_gap_eV": 0.78, "least_direct_gap_eV": 0.94, "magnetic_order": "antiferromagnetic", "net_spin_moment_μB_per_formula_unit": 0.0, "largest_atomic_spin_moment_μB": 6.8}, "notes_on_the_results": {"notes": ["Relaxed BaGd₂CuO₅: space group Pnma, 36 atoms in the primitive cell, 14.47 Å³ per atom, 7.59 g/cm³", "Neighbours: Ba has 11 O at 2.61 to 3.33 Å. Gd1 has 7 O at 2.35 to 2.40 Å. Gd2 has 7 O at 2.32 to 2.43 Å and 1 Cu at 3.02 Å. Cu has 5 O (2 at 1.99, 2 at 2.03 and 1 at 2.34 Å) and 2 Gd at 2.88 and 3.02 Å [CuO₅ square pyramid]. O1 has 2 Gd at 2.32 and 2.35 Å, 1 Cu at 2.34 Å and 3 Ba (1 at 2.61 and 2 at 2.88 Å). O2 and O3 have 1 Cu at 1.99 to 2.03 Å, 3 Gd at 2.34 to 2.43 Å and 2 Ba at 3.00 to 3.33 Å. The shortest Ba–Cu distance is 3.35 Å, Gd–Gd 3.35 Å, Ba–Gd 3.65 Å and Ba–Ba 3.83 Å.", "Formation energy: −2.630 eV per atom, from bcc Ba (space group Im-3m), hcp Gd (space group P6_3/mmc, antiferromagnetic in PBE, unlike the real metal), fcc Cu (space group Fm-3m) and O₂ molecules.", "Magnetism: antiferromagnetic, with no net moment. Cu spins are parallel out to 5.76 Å, and opposed in all of the Cu–Cu pairs at 5.88 Å and in all at 6.19 Å. Gd spins are opposed in all of the Gd1–Gd2 pairs at 3.35 Å and in none at 3.54 Å. The moments within atomic spheres, whose radii are about 0.4 of each atom's shortest bond and so grow with it, are Gd1 ±6.80, Gd2 ±6.79, Cu ±0.53, O2 ±0.09, O3 ±0.09 μB.", "This is the lowest state found from 67 collinear starts. On the structure relaxed from parallel spins, rougher runs with fewer k-points give the states these energies in meV per Gd or Cu atom, by the share of pairs that are opposed: this order (none of Cu–Cu at 5.15 Å, all at 5.88 Å, none at 7.33 Å and all of Gd1–Gd2 at 3.35 Å), −16.8; none of Cu–Cu at 5.15 Å, all at 5.88 Å, none at 7.33 Å and half of Gd1–Gd2 at 3.35 Å, −15.9; half of Cu–Cu at 5.15 Å, half at 5.88 Å, all at 7.33 Å and all of Gd1–Gd2 at 3.35 Å, −15.8; all of Cu–Cu at 5.15 Å, none at 5.88 Å, none at 7.33 Å and half of Gd1–Gd2 at 3.35 Å, −13.7; Cu opposed to Gd, −12.1; parallel, 0. With the full k-points, and relaxed only where that promised a gain, this state lies 16.9 meV per Gd or Cu atom below parallel spins. Relaxing this order promised next to no gain, so its structure is the one to which the parallel start relaxed. The list leaves out further states, from −15.6 up.", "Band gap (PBE): 0.78 eV, indirect, from the zone-boundary point k = (0.5, 0, 0.5) to the zone-boundary point k = (0.5, 0.5, 0.5). The least direct gap is 0.94 eV, at the zone-boundary point k = (0.5, 0, 0). Here k is in the reciprocal axes of the conventional cell."]}, "run_times": {"this_calculation": ["The learned potential PET-OMat, first guess at the structure, which DFT may not use (36 atoms): 17 s on 4 vCPUs (AMD EPYC).", "PBE single point, 20 runs (36 atoms, spin-polarised): from 36 s (24 k-points, light settings) to 2.6 min (16 k-points) on 4 vCPUs, summing to 23 min.", "PBE single point, 53 runs (spin-polarised): from 12 s (36 atoms, 24 k-points, light settings) to 87 s (36 atoms, 105 k-points) on 16 vCPUs, summing to 26 min.", "PBE relaxation (36 atoms, 40 k-points, spin-polarised, 6 steps): 39 s on 16 vCPUs (AMD EPYC).", "PBE single point with band energies, 3 runs (36 atoms, 105 k-points, spin-polarised): from 45 s (bands at 7 k-points) to 92 s (bands at 80 k-points) on 16 vCPUs (AMD EPYC), summing to 3.8 min.", "Together these used 9.7 vCPU-hours."]}}